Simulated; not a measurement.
{"formula": "YMgGe", "space_group": "Pnma", "property": "Bader charges", "method": {"name": "r²SCAN, with Bader's analysis of the density", "program": "our DFT code", "known_error": "In our tests on over 100 crystals, our DFT code's and VASP's mean charges of an element differed by 0.01 e in the median, and by about 0.3 e at most, in perchlorates, where our DFT code's match a calculation with all the electrons."}, "notes": ["A Bader charge is not an oxidation state: in a salt it's usually smaller, and in an alloy it also counts how the atoms share the space.", "Our own script averages the atoms' charges, and gives any maximum of the density on a bond between two like atoms of a non-metal or metalloid to those atoms.", "Electrons between the atoms, as in an electride, count as an atom's unless the density has a maximum there."], "caution": "The crystal's structure or ground state is in some doubt; see the notes after the results.", "structure": {"cell": {"a": 7.224, "b": 4.231, "c": 8.651}, "sites": [["Y", "4c", 0.0295, 0.25, 0.1724], ["Mg", "4c", 0.1429, 0.25, 0.5594], ["Ge", "4c", 0.2639, 0.25, 0.8737]], "relaxed_in": "r²SCAN", "starting_structure": "a calculated one from the Alexandria database"}, "values": {"mean_charges_e": {"Y": 1.47, "Mg": 1.43, "Ge": -2.91}, "mean_basin_volumes_Å3": {"Y": 18.1, "Mg": 7.5, "Ge": 40.5}}, "ground_state": {"method": "r²SCAN", "program": "our DFT code", "energy_above_hull_meV_per_atom": 50, "magnetic_order": "ferromagnetic"}, "notes_on_the_results": {"notes": ["The remaining notes are on the crystal's structure and ground state.", "The crystal lies 50 meV per atom above another structure of this formula, one built by analogy with a form of TbMgSn, in space group I4/mmm.", "DFT often gives a metal weak moments that the real one lacks, so this one's may not be real."]}, "run_times": {"this_property": ["Our DFT code, r²SCAN single point with Bader charges (12 atoms, 360 k-points, spin-polarised): 56 s on 16 vCPUs (AMD EPYC)."]}}